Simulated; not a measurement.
{"formula": "SrNiRu2O8", "space_group": "C2/m", "property": "refractive index and optical absorption", "method": {"name": "r²SCAN+U by independent particles, moved to HSE06's gap, without excitons, local fields, phonons or spin–orbit coupling", "program": "dft", "known_error": "We have no test on magnets, and in our tests on 54 other crystals with direct gaps over 1.2 eV, it missed the refractive index measured below the gap by 3% on average."}, "notes": ["The onsets share the error of HSE06's gap. In our tests on 44 magnetic insulators of 3d metals, HSE06 missed the measured gap, mostly an edge of absorption, by 0.7 eV on average, and was usually too wide.", "The remaining notes are on the crystal's structure and ground state.", "r²SCAN+U can choose the wrong magnetic order, or give one to a crystal that really has none."], "caution": "Some of these results are doubtful; see the notes after them.", "values": {"refractive_index_at_long_wavelengths": 2.21, "electronic_permittivity": 4.89, "refractive_index_at_589_nm": 2.39, "refractive_index_at_589_nm_by_polarisation": {"at 23° from a": 2.28, "along b": 2.44, "at 27° from c": 2.45}, "birefringence_at_long_wavelengths": 0.116, "birefringence_at_589_nm": 0.164, "abbe_number": null, "onset_of_direct_absorption_at_1_per_μm_eV": 2.36, "onset_above_band_gap_eV": 0.23, "onset_of_direct_absorption_at_10_per_μm_eV": 2.93, "direct_absorption_at_589_nm_per_μm": 0, "efficiency_of_an_ideal_solar_cell_0.5_μm_thick_by_direct_absorption_percent": 12.6}, "structure": {"cell": {"a": 8.348, "b": 5.755, "c": 7.321, "beta": 94.07}, "sites": [["Sr", "2a", 0, 0, 0], ["Ni", "2c", 0, 0, 0.5], ["Ru", "4i", 0.3792, 0, 0.7126], ["O", "4i", 0.2374, 0, 0.5249], ["O", "4i", 0.2962, 0, 0.9275], ["O", "8j", 0.0051, 0.2391, 0.2926]], "relaxed_in": "r²SCAN+U (U = 2.4 eV on Ni)", "starting_structure": "a calculated one from the Alexandria database"}, "ground_state": {"method": "r²SCAN+U", "program": "dft", "energy_above_hull_meV_per_atom": 102, "magnetic_order": "antiferromagnetic"}, "notes_on_the_results": {"notes": ["Every transition is moved up by 1.27 eV, which makes the least direct gap 2.13 eV, as in HSE06. That is also its band gap.", "The transition across r²SCAN+U's least direct gap is forbidden or nearly so: its Kane energy 2|p|²/m is under 0.01 eV. No transition at that point up to 3.0 eV higher has a mean Kane energy of 1 eV.", "Some polarisation reaches 1 per μm at 2.33 eV, and at 2.53 eV all of them do, a spread of 0.20 eV. The first polarisation lies at 6° from c and the last along a, 79° apart. In between, the strongest absorption falls back to 1.4 per μm, at 2.44 eV.", "Up to 9 eV, the mean ε₂, smoothed, has 5 peaks, of which the lowest in energy and the most prominent are 2.7 at 3.0 eV, 5.8 at 5.3 eV, 5.7 at 6.8 eV and 4.6 at 8.2 eV.", "The mean index rises by 0.2626 from 656 to 486 nm, for an Abbe number of 5.3, which doesn't count, since the crystal absorbs at or near those wavelengths.", "Sunlight (AM1.5G) offers 11.9 mA/cm² above the band gap of 2.13 eV, of which a film 500 nm thick on a mirror, with no reflection at its front, absorbs 7.5. With only the radiative loss of a perfect absorber with that gap, a film's efficiency would be 12.6%. That is as uncertain as the absorption near the edge.", "The shift exceeds the gap that it corrects, so the strength of the absorption near the edge is uncertain. Where that absorption is strong, the index is uncertain too, even at long wavelengths. In a magnet one shift for all transitions is crude, and those within an ion's own shell, which colour many such crystals, are missing.", "HSE06 can hold up moments and open a false gap in a compound of a 4d or 5d metal that is really a metal, as many ruthenates and molybdates are.", "The remaining notes are on the crystal's structure and ground state.", "The crystal has moments on Ru, which has no U, and in our tests on such compounds the gap in r²SCAN+U was typically a third of HSE06's.", "The ground state leaves out spin–orbit coupling, which is strong on Ru, and can change or remove the moments, and with them the order and any gap."]}, "run_times": {"this_property": ["HSE06 single point with band energies (24 atoms, 30 k-points, bands at 7 k-points, spin-polarised): 1.8 min on 16 vCPUs (AMD EPYC).", "r²SCAN+U single point with independent-particle optics, 2 runs (24 atoms, 120 k-points, spin-polarised): 76 s (1 k-point for the optics, 72 empty bands) and 17 min (114 empty bands) on 16 vCPUs (AMD EPYC).", "Together these used 5.5 vCPU-hours."]}}